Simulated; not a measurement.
{"formula": "LaAuOS", "space_group": "Cmme", "property": "elastic stiffness", "method": {"name": "r²SCAN, from the stresses under strains of about 1% with the atoms relaxed, at 0 K", "program": "dft", "known_error": "In our tests of r²SCAN on semiconductors and insulators without moments, the bulk modulus was typically 6% from the measured one (167 crystals), and the shear modulus 4%, mostly too high (57)."}, "notes": ["The constants are the independent ones, in Voigt's notation, with x along a and y in the plane of a and b.", "The first three moduli are a polycrystal's, as Hill's means of Reuss's and Voigt's bounds, and they give the sound speeds and the Debye temperature. The hydrostatic bulk modulus is a single crystal's, in the limit of zero pressure. The minimum conductivity is Cahill's estimate of what vibrations alone would carry in the same solid fully disordered, at high temperature, and isn't the crystal's.", "An elastically stable crystal can still have unstable vibrations.", "The values leave out spin–orbit coupling.", "The remaining notes are on the crystal's structure and ground state.", "In our tests on compounds of Rh, Ir, Pd, Pt or Au with oxygen or a halogen, the gap in r²SCAN was typically 30 to 50% narrower than HSE06's, which may itself be too wide.", "With spin–orbit coupling a gap in r²SCAN is usually too narrow, so it needn't be nearer the real one than the gap without."], "structure": {"cell": {"a": 5.86, "b": 5.868, "c": 9.093}, "sites": [["La", "4g", 0, 0.25, 0.3678], ["Au", "4e", 0.25, 0.25, 0], ["O", "4b", 0.25, 0, 0.5], ["S", "4g", 0, 0.25, 0.7951]], "relaxed_in": "r²SCAN", "starting_structure": "a calculated one from the Open Quantum Materials Database"}, "values": {"bulk_modulus_GPa": 82.6, "shear_modulus_GPa": 33.7, "young_modulus_GPa": 88.9, "poisson_ratio": 0.32, "elastically_stable": true, "elastic_constants_GPa": {"C11": 147, "C12": 45.1, "C13": 77.0, "C22": 151, "C23": 47.1, "C33": 113, "C44": 18.1, "C55": 44.2, "C66": 39.4}, "density_g_per_cm3": 8.16, "hydrostatic_bulk_modulus_GPa": 82.0, "bulk_modulus_bounds_GPa": [82.0, 83.1], "shear_modulus_bounds_GPa": [31.0, 36.4], "universal_anisotropy_index": 0.89, "bulk_over_shear_modulus": 2.45, "young_moduli_along_x_y_z_GPa": [92.7, 129, 68.1], "linear_compressibilities_along_x_y_z_per_TPa": [2.79, 4.16, 5.24], "longitudinal_sound_speed_km_per_s": 3.95, "transverse_sound_speed_km_per_s": 2.03, "mean_sound_speed_km_per_s": 2.28, "debye_temperature_K": 252, "minimum_lattice_thermal_conductivity_W_per_m_K": 0.61}, "ground_state": {"method": "r²SCAN", "program": "dft", "energy_above_hull_meV_per_atom": 0, "magnetic_order": "none"}, "run_times": {"this_property": ["r²SCAN relaxation in a fixed cell for the elastic constants, 6 runs (8 atoms, 144 k-points): from 11 s (4 steps) to 18 s (5 steps) on 16 vCPUs (AMD EPYC), summing to 83 s.", "r²SCAN relaxation in a fixed cell for the elastic constants (8 atoms, 144 k-points, 3 steps): 12 s on 4 vCPUs (AMD EPYC).", "Together these used 23 vCPU-minutes."]}}